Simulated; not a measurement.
{"film": "amorphous In–Mg oxide (In:Mg = 5:1)", "defect": "one added H", "series": "Added H atoms in amorphous In–Mg oxide (In:Mg = 5:1), from site to site", "method": "Plane-wave PAW DFT in our DFT code, at the one k-point (¼, ¼, ¼) and at the film's own fixed lattice. r²SCAN found the structures, with the middle of a smooth cutoff at 330 eV in the searches and then at 540 eV. HSE06, DD-PBE0 and HISS are single points at those structures, at 510 eV. DD-PBE0 has 1/ε∞ = 0.254 of exact exchange, by the film's calculated ε∞, and HISS is a double range-separated hybrid. An even number of electrons was relaxed without spin, and then tested for a lower magnetic state in r²SCAN, but in the hybrids only at saddles with a narrow gap. \"HSE06, relaxed\" is no single point, but has each structure converged again in HSE06. At each charge DFT relaxed starting structures about the site, and for a full shell that stayed there a learned potential proposed more. The lowest form at the site was taken, which needn't be the lowest in the cell. Where hops were searched, it then settled, step by step, into any lower minimum that it reaches with its electrons kept, either over less than 0.2 eV or, if that minimum is no hop away, by a way no higher than its lowest hop. Values are for the settled form unless they say otherwise. H was searched throughout one sphere, of radius 3.5 Å about an O, so its forms lie at different places. At +1 it's a hydroxyl. At −1 it was searched as H⁻ on metal, and separately as a hydroxyl beside two electrons that metals trap within 4.2 Å of the H, and a level takes the lower of those in each method unless it says otherwise. That second search mostly began by drawing two metals together as the O between them made way, or by making room for a lone pair on any Sn, Sb or Ge. It had no learned potential, hops or settling, so how fast its form arises is unknown, and charge 0 wasn't started from it. A formation energy has the Fermi level at the conduction edge, counts O from ½O₂ and H from ½H₂ at rest, and has Kumagai and Oba's correction for a charge's images. A level (q/q′) is the Fermi level at which those charges tie. Levels are counted from the same method's conduction edge in the perfect cell, with its atoms at rest, so a negative one is in the gap and a positive one in the band. That edge is at Γ, from a 2×2×2 mesh. Electrons that spread over more than a quarter of the atoms are the band's, and give no value. Atoms' shares and charges, lengths and harmonic wavenumbers are r²SCAN's. A free energy adds the ideal gas and three modes for each atom that comes or goes, and no other change in the film's vibrations or edges. To see whether the glass itself had relaxed, each full shell's form was undone, with any missing O put back in the best of up to 25 holes. A form one hop away wasn't, and may include such a gain. It's the end of one of the lowest few hops, and others may end lower. A metal counts as bonded to O and to H within 2.65 and 2.45 Å for In and 2.65 and 2.45 Å for Mg. A bond to O is broken or made if it passes that by 0.15 Å on both sides. Coordinates are in Å from the O, the vacant site, the H or the middle of two H.", "film's_making": "The film is modelled by 6 cubic and periodic cells of 145 atoms, with no surface and no hydrogen of their own. They're fully oxidised (In at +3, Mg at +2), so no cation dopes them, and they have no carriers. A learned potential cooled each from a melt, at 30 K/ps from 1,900 to 700 K, at no pressure. Its cations began mixed at random, and cells so small can't show whether they would separate. 2 more of this film's cells were dropped for beginning to crystallise. r²SCAN relaxed the cells to zero pressure, though a cube keeps a shear stress, mostly of 1 to 2 GPa, and aged them: it put a vacancy (neutral, and +2) or a proton at each O, or a hydride beside each metal atom, relaxed, undid that and relaxed again, and kept forms that were over 0.04 eV lower with no O–O or metal–metal bond. A wider search can still find lower ones. A sputtered or ALD film isn't made so, and its structure may differ.", "known_errors": "A random sample of defects was repeated, across some tens of amorphous oxides of In or Sn with various other cations. At the same structures, 34 r²SCAN levels differed in VASP by 0.03 eV, and 70 formation energies by 0.05 (root mean squares; 2 and 4% of the gap). From each method's conduction edge, 136 levels lay on average 0.53 eV higher in r²SCAN than in the RPA with G₀W₀'s edge, and 0.38 higher in HSE06 (20 and 14% of G₀W₀'s gap). DD-PBE0's and HISS's differed from the RPA's by 2 and 4% of it (root mean squares), though their gaps are 19 and 23% wider. None of those was a one-electron level, or that of a hydroxyl's own search. At 16 sites in ten oxides with other cations than In, Ga and Zn, about 50% more starts were added to r²SCAN's search for a hydroxyl at −1. Fourteen kept their energy within 0.05 eV. One came out 0.09 eV higher, and one 0.74 lower, which lowers its level by about a third of r²SCAN's gap. The following tests are of the same methods in amorphous In–Ga–Zn oxides. At 34 sites r²SCAN's search was repeated with twice the effort and another seed. Of their 60 forms, 49 kept their energy within 0.05 eV. Seven came out lower, by up to 0.4 eV (about 30% of r²SCAN's gap), and four higher, by up to 0.75. Forms in five compositions were relaxed again in cells eight times as large, in r²SCAN at the lower cutoff and with no new search. Some bare vacancies then gave their electrons to the band, and fell by 0.4 to 1.5 eV (30% of r²SCAN's gap or more), so the small cell can hold forms that a film wouldn't. They were all three neutral ones whose filled level lay within 0.3 eV of the conduction edge, three of 13 from there to 0.7, and seven of nine at +1 within 0.6, but none of 13 deeper forms. With electrons kept at the defect, 39 levels moved by 0.05 eV (root mean square; 4% of that gap), and 81 formation energies by 0.06, but 20 others, in which more than five atoms move over 0.5 Å, by 0.18 (15%). Those tests were made before the hydroxyl was searched at −1. With about twice the starts its energy stayed within 0.05 eV at 17 of 24 sites, fell at six, by up to 0.3 eV (about 25% of r²SCAN's gap), and rose at one, by 0.4. A site then also starts from the whole cell's other minima, which lowered about one in eight, by a median of 0.3 eV and up to 1.2. Others may be missed by as much. In cells eight times as large, 20 forms with two electrons trapped beside one H were relaxed again too. Five of the nine whose filled level lay over r²SCAN's conduction edge or within 0.3 eV of it gave them to the band, but none of 11 deeper ones. With their electrons kept, their levels moved by 0.05 eV (root mean square; 3% of r²SCAN's gap). With the hydroxyl, 13 r²SCAN levels differed in VASP by 0.02 eV (2% of the gap), and 11 lay on average 0.57 eV over the RPA's, HSE06's 0.36 over, DD-PBE0's 0.04 under and HISS's 0.06 over (19, 12, 1 and 2% of G₀W₀'s gap). The correction for images puts its whole charge at the H, which by a model of two point charges lowers its level by about 0.02 eV.", "lab_check": "Nothing that this method gives for defects in this film has been checked against measurements. Against six measured amorphous oxides with Sn or Mg, HSE06's gaps were on average 31% too narrow, and HISS's and DD-PBE0's 12 and 15% off (root mean squares). What follows is of the same method in oxides of In, Ga and Zn alone. We found no measured thermodynamic level or formation energy of this defect in an amorphous film, so those and their trends with composition are unchecked. r²SCAN and HSE06 make H a shallow donor in crystalline ZnO, In₂O₃ and β-Ga₂O₃, as H or muonium is observed to be, while DD-PBE0 and HISS put its (+1/−1) level 0.3 eV under β-Ga₂O₃'s conduction edge. In dense amorphous InGaZnO₄ each method makes the lowest H⁺ stabler than the lowest H⁻ up to the conduction edge, in all eight cells, and in HSE06 no neutral atom was stable at any of 58 sites, as measured carriers and muons imply. A hydroxyl beside two trapped electrons, which was searched after that check, is stabler than the cell's lowest H⁺ at the edge in one of them in DD-PBE0 and HISS, and in none in r²SCAN or HSE06. With no bar set, H⁻'s filled level there (at the 50 or so sites where it stood out from the valence band) was on average 27% shallower in HSE06 than a measured state that grows with H but may be OH's, and 3 to 6% deeper in HISS and DD-PBE0. Five of hydrogen's harmonic wavenumbers in crystalline ZnO and In₂O₃ were 5.3% from measured ones in r²SCAN (root mean square, with the stretches' anharmonicity taken out), which just misses our bar of 5%. HSE06's gap of amorphous InGaZnO₄ is 21% under measured ones, and DD-PBE0's and HISS's are 8 to 9% over.", "cell": {"atoms": "In50 Mg10 O85", "side_Å": 12.32, "film's_density_g/cm³": 6.47}, "site": "cell 3, site 134, an O that was chosen at random, apart from its cell's others", "cell's_gap_eV": {"r²SCAN": 1.24, "HSE06": 2.15, "DD-PBE0": 2.88, "HISS": 3.07, "HSE06, relaxed": 2.15}, "calculated_static_permittivity_in_the_correction": 14.6, "charges": [{"charge": "+1", "starting_structures": "55, of which 16 went to another place or bonding", "hydrogen_is": "a hydroxyl", "hydrogen": [{"nearest_O_Å": 0.975, "next_O_Å": 2.21, "between_those_O_Å": 3.0, "nearest_O's_metals": "In at 2.23 Å (6 O), Mg at 2.35 Å (6 O), In at 2.36 Å (6 O)", "Bader_charge_e": 0.57}], "from_the_chosen_site_Å": 1.31, "film's_change": {"furthest_move": "In by 1.03 Å", "move_over_0.5_Å": "2 In and 2 O", "bonds_broken": "2 In–O and 1 Mg–O", "bonds_made": "3 In–O"}, "atoms_within_3.5_Å_xyz": "H 0.00 0.00 0.00; O -0.81 -0.53 -0.10; O 1.85 0.35 -1.17; Mg 0.32 -0.70 -2.15; O -0.64 2.25 0.20; In -2.03 0.90 1.11; O 1.30 -1.61 1.74; O -0.58 0.22 2.65; In -0.84 -1.77 1.90; O 1.03 -2.38 -1.21; In 2.53 -1.43 -0.07; O -0.24 1.23 -2.96; In -1.46 2.32 -1.72; O -3.07 1.13 -0.87; O -1.39 -1.66 -2.63; In 1.58 0.10 3.02; O 2.79 1.26 1.59", "H's_wavenumbers_cm⁻¹": [3584, 954, 715], "formation_energy_eV": {"r²SCAN": -1.09, "HSE06": -1.14, "DD-PBE0": -0.83, "HISS": -0.96, "HSE06, relaxed": -1.08}, "of_which_the_images'_correction_in_r²SCAN_eV": 0.09}, {"charge": "0", "searched_without": "any start from the hydroxyl beside trapped electrons, which with one electron may be a form too, and the lowest", "starting_structures": "2, of which 2 gave electrons to the conduction band", "no_form": "r²SCAN found none here, and the hybrids weren't tried."}, {"charge": "−1", "searched_as": "H⁻ on metal", "starting_structures": "45, of which 4 went to another place or bonding and 21 gave electrons to the conduction band", "hydrogen_is": "H on metal", "hydrogen": [{"nearest_O_Å": 2.283, "its_metals": "In at 1.78 Å (5 O), In at 1.88 Å (5 O)", "Bader_charge_e": -0.41}], "from_the_chosen_site_Å": 2.78, "film's_change": {"furthest_move": "O by 0.92 Å", "move_over_0.5_Å": "1 O", "bonds_broken": "1 In–O", "bonds_made": "1 In–O"}, "atoms_within_3.5_Å_xyz": "H 0.00 0.00 0.00; In 1.57 0.81 -0.20; In -1.16 -0.48 1.40; O 0.26 -2.07 0.93; O -2.00 1.10 0.04; O 0.34 1.14 -2.22; O 2.13 -0.89 -1.40; O 0.70 2.49 0.95; In 0.32 -0.96 -2.73; O 0.13 0.09 2.95; In -1.77 1.41 -2.07; O -1.85 -0.81 -2.34; O 2.83 -0.01 1.40; In 2.42 -1.96 0.56", "H's_wavenumbers_cm⁻¹": [1789, 870, 752], "highest_filled_Kohn–Sham_level_with_over_8%_on_H,_where_near_or_over_the_valence_edge_eV": {"r²SCAN": -0.65, "HSE06": -1.4, "DD-PBE0": -2.11, "HISS": -2.18, "HSE06, relaxed": -1.48}, "formation_energy_eV": {"r²SCAN": 2.21, "HSE06": 2.08, "DD-PBE0": 1.76, "HISS": 1.68, "HSE06, relaxed": 2.03}, "of_which_the_images'_correction_in_r²SCAN_eV": 0.09, "to_add_for_a_free_energy_eV": {"for its H, against 0.05 bar of H₂": {"100 °C": 0.33, "250 °C": 0.45}}}, {"charge": "−1", "searched_as": "a hydroxyl beside two trapped electrons", "starting_structures": "88, of which 67 gave electrons to the conduction band, 10 trapped their charge elsewhere in the film and 3 went to another place or bonding", "hydrogen_is": "a hydroxyl", "hydrogen": [{"nearest_O_Å": 1.001, "next_O_Å": 1.48, "between_those_O_Å": 2.45, "nearest_O's_metals": "In at 2.15 Å (6 O), In at 2.15 Å (5 O)", "Bader_charge_e": 0.63}], "trapped_electrons": {"of_the_highest_filled_level": "In with 4 O has 19% (and gains 0.59 e), In with 4 O has 19% (and gains 0.54 e)", "closest_of_those_metals": "In–In at 2.81 Å, against 3.83 in the perfect film"}, "from_the_chosen_site_Å": 3.26, "film's_change": {"furthest_move": "O by 2.38 Å", "move_over_0.5_Å": "4 O and 4 In", "bonds_broken": "9 In–O", "bonds_made": "8 In–O"}, "atoms_within_3.5_Å_xyz": "H 0.00 0.00 0.00; O 0.86 -0.06 0.51; O -1.38 0.37 -0.40; In -1.28 1.71 1.21; In 2.52 -0.13 -0.85; In 1.08 -1.70 1.88; In -2.48 -1.23 0.39; O -1.05 -1.93 1.97; O 1.69 -1.80 -1.75; In -1.82 0.23 -2.42; O -1.46 -2.71 -0.87; O -0.20 3.24 -0.10; O 3.00 -0.88 1.31; O 2.74 1.94 -0.69", "H's_wavenumbers_cm⁻¹": [2896, 1180, 1045], "trapped_electrons'_Kohn–Sham_level_eV": {"r²SCAN": -0.63, "HSE06": -1.21, "DD-PBE0": -1.9, "HISS": -1.8, "HSE06, relaxed": -1.28}, "formation_energy_eV": {"r²SCAN": 1.47, "HSE06": 1.19, "DD-PBE0": 0.87, "HISS": 0.85, "HSE06, relaxed": 1.18}, "of_which_the_images'_correction_in_r²SCAN_eV": 0.08, "relaxed_at_+1,_in_r²SCAN_at_the_lower_cutoff": {"over_the_form_given_at_+1_eV": 0.23, "film's_furthest_atom_from_its_first_place_Å": 0.85}}], "level_(+1/−1)_from_the_conduction_edge_eV": {"r²SCAN": 1.28, "HSE06": 1.16, "DD-PBE0": 0.85, "HISS": 0.9, "HSE06, relaxed": 1.13}, "that_level_with_each_form_at_−1_eV": {"searched as H⁻ on metal": {"r²SCAN": 1.65, "HSE06": 1.61, "DD-PBE0": 1.29, "HISS": 1.32, "HSE06, relaxed": 1.55}, "searched as a hydroxyl beside two trapped electrons": {"r²SCAN": 1.28, "HSE06": 1.16, "DD-PBE0": 0.85, "HISS": 0.9, "HSE06, relaxed": 1.13}}, "stable_charge_at_the_conduction_edge,_before_any_hop": {"r²SCAN": "+1", "HSE06": "+1", "DD-PBE0": "+1", "HISS": "+1", "HSE06, relaxed": "+1"}, "those_methods_agree_on_it": true, "notes": ["At charge +1, the film doesn't go back once the defect is undone, but in r²SCAN stays 0.09 eV over where it began.", "In the second form at −1, a start whose charge was trapped further off, and so doesn't count as this defect's, lay 0.2 eV lower in the search."], "note_on_the_runs": "A run of rough relaxations has up to four, with the time of all and the steps of the longest.", "run_times": ["rough r²SCAN relaxations of a search, in our DFT code, 57 runs (145 to 146 atoms): 44 to 1,479 s each on 4 vCPUs (AMD EPYC, Intel Xeon).", "relaxations with a learned potential, and not DFT, 2 runs (146 atoms): 3 to 7 s each on one shared H100.", "r²SCAN relaxation and single point, in our DFT code, 5 runs (145 to 146 atoms): 116 to 276 s each on 8 vCPUs (AMD EPYC, Intel Xeon).", "single points in HSE06, DD-PBE0, HISS, with the search for lower states, in our DFT code, 4 runs (145 to 146 atoms): 38 to 66 s each on one H100.", "HSE06 relaxation and single point, in our DFT code, 4 runs (145 to 146 atoms): 24 to 34 s each on one H100.", "r²SCAN force constants by finite differences, in our DFT code, 3 runs (146 atoms): 197 to 505 s each on 8 vCPUs (AMD EPYC, Intel Xeon).", "the molecule H₂ in each method, in our DFT code (2 atoms): 42 s on one H200.", "single points in r²SCAN, HSE06, DD-PBE0, HISS, with the search for lower states, in our DFT code (145 atoms): 125 s on one H100.", "single points in HSE06, with the search for lower states, in our DFT code (145 atoms): 32 s on one H100."]}